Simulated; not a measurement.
{"formula": "Na2InCrO4", "space_group": "P2/m", "property": "refractive index and optical absorption", "method": {"name": "r²SCAN+U by independent particles, moved to HSE06's gap, without excitons, local fields, phonons or spin–orbit coupling", "program": "dft", "known_error": "We have no test on magnets, and in our tests on 54 other crystals with direct gaps over 1.2 eV, it missed the refractive index measured below the gap by 3% on average."}, "notes": ["In a magnet one shift for all transitions is crude, and those within an ion's own shell, which colour many such crystals, are missing.", "Spin–orbit coupling, which is left out, may change the gap and this spectrum.", "The onsets share the error of HSE06's gap. In our tests on 44 magnetic insulators of 3d metals, HSE06 missed the measured gap, mostly an edge of absorption, by 0.7 eV on average, and was usually too wide.", "The remaining notes are on the crystal's structure and ground state.", "In our tests on oxides, the gap in r²SCAN with a U missed measured ones by 0.5 eV on average, and was about as often too wide as too narrow.", "r²SCAN+U can choose the wrong magnetic order, or give one to a crystal that really has none."], "values": {"refractive_index_at_long_wavelengths": 1.9, "electronic_permittivity": 3.61, "refractive_index_at_589_nm": 1.94, "refractive_index_at_589_nm_by_polarisation": {"perpendicular to the ab plane": 1.85, "along a": 1.98, "along b": 1.98}, "birefringence_at_long_wavelengths": 0.116, "birefringence_at_589_nm": 0.129, "abbe_number": 31, "onset_of_direct_absorption_at_1_per_μm_eV": 4.65, "onset_above_band_gap_eV": 0.4, "onset_of_direct_absorption_at_10_per_μm_eV": 5.05, "direct_absorption_at_589_nm_per_μm": 0, "efficiency_of_an_ideal_solar_cell_0.5_μm_thick_by_direct_absorption_percent": 0.0}, "structure": {"cell": {"a": 5.415, "b": 3.117, "c": 5.663, "beta": 108.69}, "sites": [["Na", "1a", 0, 0, 0], ["Na", "1e", 0.5, 0.5, 0], ["In", "1f", 0, 0.5, 0.5], ["Cr", "1g", 0.5, 0, 0.5], ["O", "2m", 0.2547, 0, 0.7097], ["O", "2n", 0.2831, 0.5, 0.2985]], "relaxed_in": "r²SCAN+U (U = 1 eV on Cr)", "starting_structure": "a calculated one from the Alexandria database"}, "ground_state": {"method": "r²SCAN+U", "program": "dft", "energy_above_hull_meV_per_atom": 42, "magnetic_order": "antiferromagnetic"}, "notes_on_the_results": {"notes": ["Every transition is moved up by 1.15 eV, which makes the least direct gap 4.29 eV, as in HSE06. The band gap in HSE06 is 4.25 eV, and without phonons nothing is absorbed between the two.", "The transition across r²SCAN+U's least direct gap is forbidden or nearly so: its Kane energy 2|p|²/m is under 0.01 eV. The first transition at that point whose mean Kane energy is 1 eV or more lies 1.16 eV higher.", "Direct absorption that is under 1 per μm, but can still matter in a thick piece, begins at the least direct gap of 4.29 eV.", "Some polarisation reaches 1 per μm at 4.63 eV, and at 4.91 eV all of them do, a spread of 0.28 eV. The first polarisation lies at 38° from a and the last at 31° from c, 79° apart.", "Up to 11 eV, the mean ε₂, smoothed by 0.1 eV, has peaks of 0.91 at 5.1 eV, 4.0 at 6.2 eV and 5.2 at 7.2 eV."]}, "run_times": {"this_property": ["HSE06 single point with band energies (16 atoms, 30 k-points, bands at 9 k-points, spin-polarised): 30 s on 16 vCPUs (Intel Xeon).", "r²SCAN+U single point with independent-particle optics (16 atoms, 192 k-points, 122 bands, k·p interpolation between the k-points, spin-polarised): 76 s on 16 vCPUs (Intel Xeon).", "r²SCAN+U single point with independent-particle optics (16 atoms, 192 k-points, 1 k-point for the optics, 34 empty bands, spin-polarised): 18 s on 16 vCPUs (Intel Xeon).", "Together these used 33 vCPU-minutes."]}}